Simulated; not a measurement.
{"formula": "TiTaMo", "space_group": "C2/m", "property": "relaxed structure and formation energy", "method": {"name": "r²SCAN", "program": "dft", "known_error": "On alloys and other crystals with few anions or none in our tests, it missed measured formation enthalpies by 0.05 eV per atom and volumes by 1.5% on average. Its competing phases and elements may have used one too. Put on one zero, their energies agreed within 0.13 meV per atom in nine of ten, but about one magnetic run in fifty ended in another state."}, "notes": ["A learned potential took the relaxation's first steps, and DFT finished it. No distortion of lower symmetry was looked for, except any that an order of spins or orbitals brings, so the crystal may be unstable against one.", "The values with spin–orbit coupling rest on a further run, with no atom moved. All the others leave it out.", "The hull is built from a list of measured and predicted phases of these elements, in the same method. Most of those were relaxed by a learned potential and then loosely by DFT, which in a few left the potential's cell as it was.", "In our tests the cohesive energies of 22 transition metals missed by 0.4 eV per atom on average, and a compound carries its elements' errors in proportion.", "The states at the Fermi level are averaged over about 0.1 eV.", "The formation energy is relative to ω-Ti (lower in r²SCAN than its usual form), bcc Ta and bcc Mo.", "Our list of phases has no other structure of this formula, so none was compared."], "structure": {"cell": {"a": 9.747, "b": 4.486, "c": 5.582, "beta": 124.79}, "sites": [["Ti", "4i", 0.0193, 0, 0.2653], ["Ta", "4i", 0.3258, 0, 0.8976], ["Mo", "4i", 0.3398, 0, 0.4148]], "relaxed_in": "r²SCAN", "before_relaxation": {"source": "a calculated one from the Open Quantum Materials Database", "space_group": "C2/m", "cell": {"a": 9.749, "b": 4.495, "c": 5.586, "beta": 124.71}, "sites": [["Ti", "4i", 0.0179, 0, 0.2645], ["Ta", "4i", 0.3263, 0, 0.8989], ["Mo", "4i", 0.3394, 0, 0.415]]}}, "values": {"formation_energy_eV_per_atom": -0.126, "energy_above_hull_meV_per_atom": 7, "cohesive_energy_eV_per_atom": 6.22, "band_gap_eV": 0.0, "states_at_fermi_level_per_eV_per_atom": 0.91, "unenhanced_sommerfeld_coefficient_mJ_per_K2_per_mol_of_atoms": 2.14, "density_g_per_cm3": 10.76, "volume_Å3_per_atom": 16.7, "magnetic_order": "none", "formation_energy_with_spin_orbit_eV_per_atom": -0.129, "band_gap_with_spin_orbit_eV": 0.0, "states_at_fermi_level_with_spin_orbit_per_eV_per_atom": 0.91, "dimensions_of_bonding": 3, "is_polar": false, "nearest_neighbours_Å": {"Mo–Mo": 2.69, "Ti–Mo": 2.7, "Ta–Mo": 2.73}, "neighbours": {"Ti": "6 Mo (3 at 2.70 to 2.74 and 3 at 3.23 to 3.39 Å), 2 Ti at 2.76 and 2.85 Å and 6 Ta at 2.90 to 3.12 Å", "Ta": "5 Mo (4 at 2.73 to 2.81 and 1 at 3.33 Å), 6 Ti at 2.90 to 3.12 Å and 3 Ta (1 at 2.90 and 2 at 3.23 Å)", "Mo": "3 Mo (1 at 2.69 and 2 at 3.30 Å), 6 Ti (3 at 2.70 to 2.74 and 3 at 3.23 to 3.39 Å) and 5 Ta (4 at 2.73 to 2.81 and 1 at 3.33 Å)"}, "lowest_mixture_of_other_formulas": [{"formula": "TaMo", "space_group": "Pm-3m", "share_of_atoms": 0.667, "formation_energy_eV_per_atom": -0.199, "structure_is_from": "OQMD"}, {"formula": "Ti", "share_of_atoms": 0.333}], "energy_above_that_mixture_meV_per_atom": 7}, "notes_on_the_results": {"notes": ["The relaxed crystal is itself among the listed phases, one from OQMD.", "No lower state came from starting with parallel or opposed spins."]}, "run_times": {"relaxation_and_ground_state": ["The learned potential PET-MAD, first guess at the structure, which DFT may not use (6 atoms): 10 s on 4 vCPUs (Intel Xeon).", "r²SCAN single point, 18 runs: from 7 s (6 atoms, 96 k-points, spin-polarised) to 79 s (6 atoms, 384 k-points, spin-polarised, light settings) on 4 vCPUs, summing to 10 min.", "r²SCAN relaxation (6 atoms, 400 k-points, 7 steps): 18 s on 4 vCPUs (AMD EPYC 9R45).", "r²SCAN single point with band energies (6 atoms, 480 k-points, bands at 578 k-points): 17 s on 4 vCPUs (Intel Xeon 6975P-C).", "r²SCAN single point with density of states (6 atoms, 240 k-points, 1,920-point k-mesh for the density of states): 23 s on 4 vCPUs (Intel Xeon 6975P-C).", "r²SCAN+SOC single point with density of states (6 atoms, 240 k-points, 1,920-point k-mesh for the density of states): 1.9 min on 4 vCPUs (Intel Xeon Platinum 8259CL).", "Together these used 53 vCPU-minutes."]}}